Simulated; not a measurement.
{"formula": "Cu2MgO4", "space_group": "I4_1/a", "property": "point defect", "of": {"defect": "N on O's site"}, "method": {"name": "r²SCAN supercell at one k-point, searched from several starting structures in PBEsol, corrected for its size, and set against HSE06's band edges", "program": "VASP 6.6.1, with our DFT code for the band edges and the permittivity, and pydefect 0.10.1 for the correction", "known_error": "Twenty-four acceptors' levels were 0.26 eV from measured ones on average, and mostly too deep; formation energies were 0.5 eV off for Schottky and Frenkel pairs, nearly all in halides, and a like calculation of neutral oxygen vacancies was 0.8 eV off."}, "notes": ["Charges from +1 to −1 were calculated, in a supercell of 84 atoms whose images lie 9.7 Å apart. There, at one mean-value k-point, away from Γ, VASP relaxed ten defect structures with PBEsol, and then, with r²SCAN, the best at each charge that the defect held. A relaxation stops, often at its first step in the second functional, once it is predicted to gain under 4 meV more in the first or 8 meV in the second, and that gain is counted. One that runs out of steps may have up to 50 meV left. The size correction (after Kumagai and Oba) uses a static permittivity of 11 to 24 by axis.", "Only the nearest neighbours are listed, so longer bonds may be left out.", "The remaining notes are on the crystal's structure and ground state.", "In our tests on oxides and fluorides of Cu or Ag that is beyond divalent, the gap in r²SCAN was typically 45 to 65% narrower than HSE06's, which may itself be too wide."], "caution": "Some of these results are doubtful; see the notes after them.", "structure": {"origin_choice": 2, "cell": {"a": 5.368, "c": 9.313}, "sites": [["Cu", "8c", 0, 0, 0], ["Mg", "4b", 0, 0.25, 0.625], ["O", "16f", 0.1569, 0.0468, 0.8272]], "relaxed_in": "r²SCAN", "starting_structure": "a calculated one from the Alexandria database"}, "values": {"host_band_gap_eV": 2.12, "stable_charges": [1, 0], "transition_levels": [{"charges": "+1/0", "above_valence_band_eV": 1.76, "below_conduction_band_eV": 0.36}], "formation_energy_with_fermi_level_at_valence_band_top_eV": {"+1": 3.31, "0": 5.08, "-1": 7.25}, "formation_energy_with_fermi_level_in_mid_gap_eV": 4.37, "growth_for_these_energies": {"chemical_potentials_from_elements_at_0_K_eV": {"N": -1.26, "O": 0.0}, "in_equilibrium_with": ["the phases into which the crystal would decompose, in its place", "solid MgO from the Materials Project", "solid Mg(NO₃)₂ from the Materials Project"]}, "unpaired_electrons": {"+1": 0, "0": 1}}, "ground_state": {"method": "r²SCAN", "program": "our DFT code", "energy_above_hull_meV_per_atom": 12, "magnetic_order": "none"}, "notes_on_the_results": {"notes": ["Aligned by the mean electrostatic potential, HSE06's valence-band top lies 0.93 eV below r²SCAN's, and its conduction-band bottom 0.33 eV above r²SCAN's, whose gap is 0.86 eV with the supercell's settings. Unless it is said below, a deep level stays put while those edges move, so its depth changes by that edge's shift.", "No negative state was found to be stable in the gap (though the crossing (0/−1) lies only 0.06 eV inside the conduction band). At a charge of 0 the electron has a wide orbital made of the band's own states, so that electron's energy is counted from the conduction-band bottom, and moves with it from r²SCAN to HSE06.", "At a charge of 0, with one unpaired electron and 51% of the atoms' spin on one Cu, it has 1 O at 1.35 Å, 2 Cu at 1.85 to 1.92 Å and 1 Mg at 2.16 Å, where O had 2 Cu at 1.83 Å and 1 Mg at 2.19 Å, and lies 0.8 Å off the site. At a charge of +1, it has 1 O at 1.36 Å, 2 Cu at 1.84 to 1.96 Å and 1 Mg at 2.16 Å, where O had 2 Cu at 1.83 Å and 1 Mg at 2.19 Å, and lies 0.8 Å off the site.", "At a charge of −1 it or the atoms near it can rearrange, but the best such structure that was found misses being stable by 0.06 eV where it comes nearest: it has 2 Cu at 1.82 Å and 1 Mg at 2.22 Å, where O had 2 Cu at 1.83 Å and 1 Mg at 2.19 Å.", "By these energies the crystal can't form from O₂ at 1000 K and 1 bar (−1.10 eV for O), so, of the growths that its competing phases allow, the one that needs the least of that gas is taken, whether or not it is the best. These energies put the crystal 10 meV per atom above its competing phases of other formulas, which is within the functional's error, so it is taken as level with them, which narrows the chemical potentials' range or fixes them."]}, "run_times": {"this_property": ["Our DFT code, r²SCAN single point (14 atoms, 75 k-points): 3 s on 4 vCPUs (AMD EPYC).", "Our DFT code, HSE06 single point with band energies (14 atoms, 5×5×5 k-mesh, bands at 1 k-point): 47 s on 16 vCPUs (Intel Xeon).", "Our DFT code, r²SCAN single point with band energies (14 atoms, 128 k-points, bands at 4 k-points): 4 s on 4 vCPUs (AMD EPYC).", "Our DFT code, r²SCAN DFPT Γ-point phonons, permittivity and Born charges with their ground state (14 atoms, 6×6×6 k-mesh, further k-points of its own for the field's response): 47 s on 16 vCPUs (AMD EPYC).", "pydefect, finite-size charge corrections, 9 runs: 2 to 3 s each on 4 vCPUs, summing to 21 s.", "Its runs, timed or not, include those on the perfect crystal, and any on an element, but not those behind its hull of competing phases."]}}